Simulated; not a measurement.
{"formula": "V3AsO9", "space_group": "Cc", "property": "band gap under pressure", "method": {"name": "r²SCAN, from cells of slightly less and more volume with the shape and atoms relaxed, at 0 K", "program": "dft", "known_error": "In our tests of r²SCAN on nine mostly stiff crystals without moments, the gap's dE/d ln V was on average 1.0 eV from the measured one and its dE/dP 7 meV per GPa, though a soft crystal's error per GPa can be many times that."}, "notes": ["The remaining notes are on the crystal's structure and ground state.", "In our tests on thirteen oxides of pentavalent V, the gap in r²SCAN was from 13% narrower than the measured one to 30% wider, and more often wider."], "values": {"gap_slope_with_pressure_meV_per_GPa": -218, "gap_slope_with_log_volume_eV": 1.83, "least_direct_gap_slope_with_log_volume_eV": 1.75, "hydrostatic_bulk_modulus_GPa": 8.4}, "structure": {"cell": {"a": 14.827, "b": 7.37, "c": 10.462, "beta": 124.42}, "sites": [["V", "4a", 0, 0.0441, 0], ["V", "4a", 0.075, 0.4534, 0.9182], ["V", "4a", 0.365, 0.1642, 0.5755], ["As", "4a", 0.2106, 0.2474, 0.7049], ["O", "4a", 0.0429, 0.2301, 0.9417], ["O", "4a", 0.1142, 0.0678, 0.6536], ["O", "4a", 0.1077, 0.4102, 0.5754], ["O", "4a", 0.1779, 0.4449, 0.9091], ["O", "4a", 0.2447, 0.183, 0.5711], ["O", "4a", 0.3375, 0.045, 0.4313], ["O", "4a", 0.4296, 0.411, 0.8568], ["O", "4a", 0.4184, 0.3726, 0.5616], ["O", "4a", 0.4647, 0.0468, 0.7438]], "relaxed_in": "r²SCAN", "starting_structure": "a calculated one from the Alexandria database"}, "ground_state": {"method": "r²SCAN", "program": "dft", "energy_above_hull_meV_per_atom": 29, "band_gap_eV": 2.47, "magnetic_order": "none"}, "notes_on_the_results": {"notes": ["With 2% less and more volume (steps of 0.02 in ln V), and the shape and atoms relaxed, the pressure changes by +0.18 and −0.16 GPa, which is a bulk modulus of 8.4 GPa. Each 1% of volume changes a by 0.17%, b by 0.18% and c by 0.51%, and the angles too.", "The r²SCAN gap changes by −36 meV when squeezed and by +37 meV when stretched, so dE/d ln V is 1.83 eV and dE/dP is −217.8 meV per GPa.", "The least direct gap changes by −35 meV when squeezed and by +35 meV when stretched, so its dE/d ln V is 1.75 eV and its dE/dP is −208.5 meV per GPa."]}, "run_times": {"this_property": ["r²SCAN relaxation in a fixed cell, 7 runs (26 atoms, 96 k-points): from 31 s (2 steps) to 1.9 min (6 steps) on 16 vCPUs (Intel Xeon), summing to 8.8 min.", "r²SCAN single point with band energies, 3 runs (26 atoms, 24 k-points, bands at 50 k-points): 11 to 28 s each on 16 vCPUs, summing to 67 s.", "Together these used 2.6 vCPU-hours."]}}